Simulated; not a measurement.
{"formula": "ZrPtAg", "space_group": "I4mm", "property": "electric field gradients and quadrupole couplings", "method": {"name": "r²SCAN", "program": "dft", "known_error": "These runs use's own PAW data, which differ from the ground state's."}, "notes": ["The gradients are for atoms at rest. Vzz is the tensor's principal value of largest size. A coupling is the size of eQVzz/h, for the isotope's tabulated quadrupole moment Q (Stone, IAEA, INDC(NDS)-0833, 2021).", "Spin–orbit coupling is left out, which can move the gradients at and beside Pt. In our tests it moved some heavy elements' by next to nothing, and Bi's in Bi₂Se₃ by over half.", "We haven't compared a gradient at Pt with measurement, so the known error doesn't cover it."], "caution": "Some of these results are doubtful; see the notes after them.", "values": {"sites": {"Zr": {"Vzz_1e21_V_per_m2": 1.62, "asymmetry": 0.0, "isotope": "91Zr", "quadrupole_coupling_size_MHz": 6.9, "highest_NQR_line_MHz": 2.07}, "Pt": {"Vzz_1e21_V_per_m2": -16.9, "asymmetry": 0.0, "Vzz_axis": "along c (along its bonds to Ag and Zr)"}, "Ag": {"Vzz_1e21_V_per_m2": -3.54, "asymmetry": 0.0}}}, "structure": {"cell": {"a": 3.519, "c": 8.764}, "sites": [["Zr", "2a", 0, 0, 0], ["Pt", "2a", 0, 0, 0.3525], ["Ag", "2a", 0, 0, 0.679]], "relaxed_in": "r²SCAN", "starting_structure": "a calculated one from the Alexandria database"}, "ground_state": {"method": "r²SCAN", "program": "dft", "energy_above_hull_meV_per_atom": 109, "magnetic_order": "none"}, "notes_on_the_results": {"notes": ["By Löwdin's projections in the DFT code, Pt's d orbitals hold 9.00 electrons, and dxy + dx²−y² − (dxz + dyz)/2 − dz² is +0.03, with z along the axis of Vzz. These counts move charge from anions to cations, so they compare only between sites with like neighbours, and to about 0.03 electron. A positive imbalance makes Vzz more positive, but uneven p orbitals, which aren't counted, often outweigh it.", "The gradient at Pt is what is left of large parts that cancel.", "At Zr and Ag, a coarser mesh of k-points may change the gradient by up to a quarter, or by 0.04 × 10²¹ V/m² where it is small."]}, "run_times": {"this_property": ["r²SCAN single point with electric field gradients (3 atoms, 19,773 k-points): 55 s on 4 vCPUs (Intel Xeon).", "r²SCAN single point with electric field gradients on a coarser k-mesh as a check (3 atoms, 7,776 k-points): 89 s on 4 vCPUs (Intel Xeon).", "r²SCAN single point (3 atoms, 4,000 k-points): 23 s on 4 vCPUs (AMD EPYC).", "Together these used 11 vCPU-minutes."]}}